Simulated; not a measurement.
{"formula": "C19H14FN3O3", "space_group": "P-1", "property": "relaxed structure and formation energy", "method": {"name": "r²SCAN+rVV10", "program": "dft", "known_error": "On molecular and organic crystals with hydrogen in our tests, none with a Hubbard U, it put 14 formation energies 0.1 eV per atom below their measured enthalpies, and made volumes 5% too small, on average. Its competing phases and elements may have used any of our builds. Put on one zero, their energies agreed within 0.13 meV per atom in nine of ten, but about one magnetic run in fifty ended in another state."}, "notes": ["The hull is built from a list of measured and predicted phases of these elements, in the same method. Most of those were relaxed by a learned potential and then loosely by DFT, which in a few left the potential's cell as it was.", "The formation energy leaves out zero-point energy, which matters with so much hydrogen, and in our tests those of compounds rich in N–H bonds lay 0.06 to 0.19 eV per atom below their measured enthalpies.", "The cohesive energy is relative to free atoms, and not to free molecules.", "An organic compound can lie far above the hull and still keep, since its bonds change only over high barriers.", "The groups are judged by their atoms' distances, and leave out bonds to metals.", "A label such as C1 counts that element's sites, in the structure's order.", "The formation energy is relative to graphite, H₂ molecules, O₂ molecules, N₂ molecules and F₂ molecules.", "Our list of phases has no other structure of this formula, so none was compared.", "In a crystal of molecules, the gap in r²SCAN+rVV10 was typically 35 to 45% narrower than by G₀W₀ in our tests."], "structure": {"cell": {"a": 7.484, "b": 8.464, "c": 12.895, "alpha": 82.02, "beta": 74.95, "gamma": 80.62}, "sites": [["C", "2i", 0.0346, 0.4737, 0.3171], ["C", "2i", 0.0413, 0.2264, 0.7108], ["C", "2i", 0.0853, 0.3739, 0.7123], ["C", "2i", 0.1429, 0.0731, 0.7438], ["C", "2i", 0.1415, 0.3939, 0.2153], ["C", "2i", 0.1604, 0.514, 0.381], ["C", "2i", 0.1681, 0.2268, 0.2173], ["C", "2i", 0.1757, 0.0436, 0.8469], ["C", "2i", 0.2002, 0.6707, 0.3775], ["C", "2i", 0.2106, 0.4871, 0.1196], ["C", "2i", 0.2101, 0.9573, 0.6708], ["C", "2i", 0.2489, 0.389, 0.7431], ["C", "2i", 0.2616, 0.1585, 0.1235], ["C", "2i", 0.2789, 0.9001, 0.8757], ["C", "2i", 0.3018, 0.4147, 0.0264], ["C", "2i", 0.3157, 0.8153, 0.6994], ["C", "2i", 0.3287, 0.2482, 0.0271], ["C", "2i", 0.3511, 0.7871, 0.8016], ["C", "2i", 0.375, 0.8799, 0.3963], ["H", "2i", 0.0559, 0.6105, 0.6315], ["H", "2i", 0.1179, 0.1512, 0.2904], ["H", "2i", 0.1195, 0.1324, 0.9041], ["H", "2i", 0.183, -0.0175, 0.5912], ["H", "2i", 0.1916, 0.6173, 0.117], ["H", "2i", 0.2554, 0.9717, 0.4173], ["H", "2i", 0.3044, 0.8774, 0.9557], ["H", "2i", 0.3525, 0.4871, 0.9517], ["H", "2i", 0.3721, 0.7266, 0.6421], ["H", "2i", 0.4034, 0.6295, 0.4534], ["H", "2i", 0.4008, 0.19, 0.9552], ["H", "2i", 0.4353, 0.6766, 0.8228], ["H", "2i", 0.4412, 0.903, 0.3105], ["H", "2i", 0.4747, 0.8856, 0.4433], ["O", "2i", 0.1094, 0.7942, 0.325], ["O", "2i", 0.1933, 0.2524, 0.4491], ["O", "2i", 0.3569, 0.4143, 0.4909], ["N", "2i", 0.2403, 0.3892, 0.4417], ["N", "2i", 0.3207, 0.7192, 0.4206], ["N", "2i", 0.3836, 0.407, 0.766], ["F", "2i", 0.2898, -0.0042, 0.1265]], "relaxed_in": "r²SCAN+rVV10", "before_relaxation": {"source": "a measured one from the Crystallography Open Database", "space_group": "P-1", "cell": {"a": 7.674, "b": 8.681, "c": 13.152, "alpha": 81.5, "beta": 75.72, "gamma": 79.85}, "sites": [["C", "2i", 0.0401, 0.466, 0.3156], ["C", "2i", 0.0418, 0.2414, 0.7117], ["C", "2i", 0.0815, 0.3844, 0.7124], ["C", "2i", 0.1431, 0.0889, 0.7436], ["C", "2i", 0.1428, 0.3895, 0.2155], ["C", "2i", 0.1638, 0.5063, 0.3777], ["C", "2i", 0.1658, 0.228, 0.2152], ["C", "2i", 0.1687, 0.053, 0.8455], ["C", "2i", 0.2005, 0.6584, 0.3741], ["C", "2i", 0.2128, 0.4804, 0.1236], ["C", "2i", 0.2133, 0.98, 0.6714], ["C", "2i", 0.2436, 0.4002, 0.7428], ["C", "2i", 0.2571, 0.163, 0.1238], ["C", "2i", 0.2656, 0.9096, 0.8735], ["C", "2i", 0.3015, 0.4109, 0.0328], ["C", "2i", 0.3111, 0.838, 0.7003], ["C", "2i", 0.3244, 0.251, 0.0319], ["C", "2i", 0.3372, 0.8029, 0.8011], ["C", "2i", 0.3585, 0.867, 0.3981], ["H", "2i", 0.0367, 0.6077, 0.6389], ["H", "2i", 0.1205, 0.1641, 0.2759], ["H", "2i", 0.121, 0.1248, 0.8948], ["H", "2i", 0.1944, 0.0027, 0.6033], ["H", "2i", 0.2002, 0.589, 0.1229], ["H", "2i", 0.2496, 0.9388, 0.4203], ["H", "2i", 0.2825, 0.885, 0.942], ["H", "2i", 0.3461, 0.4739, 0.9716], ["H", "2i", 0.3594, 0.7658, 0.6513], ["H", "2i", 0.3707, 0.6404, 0.4577], ["H", "2i", 0.3836, 0.2041, 0.9711], ["H", "2i", 0.4033, 0.7072, 0.8204], ["H", "2i", 0.4082, 0.8926, 0.3242], ["H", "2i", 0.4456, 0.8754, 0.4376], ["O", "2i", 0.1093, 0.7798, 0.3215], ["O", "2i", 0.2032, 0.2503, 0.4446], ["O", "2i", 0.3591, 0.4083, 0.4866], ["N", "2i", 0.2454, 0.3844, 0.4378], ["N", "2i", 0.3164, 0.7074, 0.4164], ["N", "2i", 0.3726, 0.4178, 0.7659], ["F", "2i", 0.2824, 0.0039, 0.1255]]}}, "values": {"formation_energy_eV_per_atom": -0.085, "energy_above_hull_meV_per_atom": 359, "cohesive_energy_eV_per_atom": 5.16, "band_gap_eV": 2.72, "gap_is_direct": false, "least_direct_gap_eV": 2.75, "density_g_per_cm3": 1.51, "volume_Å3_per_atom": 9.68, "magnetic_order": "none", "covalent_groups_of_non_metals_per_formula_unit": {"C19H14FN3O3": 1}, "dimensions_of_bonding": 0, "is_polar": false, "nearest_neighbours_Å": {"H–N": 1.02, "C–H": 1.08, "C–N": 1.16, "O–N": 1.25, "C–C": 1.35, "C–O": 1.35, "C–F": 1.36}, "neighbours": {"C1": "1 H at 1.10 Å and 3 C (2 at 1.51 and 1 at 1.53 Å)", "C2": "2 C at 1.35 and 1.46 Å and 1 O at 1.37 Å", "C3, C4 and C5": "3 C at 1.35 to 1.53 Å", "C6": "1 N at 1.38 Å and 2 C at 1.40 and 1.51 Å", "C7, C8, C10, C11, C14, C15, C16, C17 and C18": "1 H at 1.08 Å and 2 C at 1.38 to 1.40 Å (C–C–C 118 to 121°)", "C9": "1 N at 1.32 Å, 1 O at 1.35 Å and 1 C at 1.40 Å", "C12": "1 N at 1.16 Å and 1 C at 1.41 Å (N–C–C 177°)", "C13": "1 F at 1.36 Å and 2 C at 1.38 Å", "C19": "3 H at 1.09 Å and 1 N at 1.45 Å", "H1, H2, H3, H4, H5, H6, H7, H8, H9, H11, H12, H13 and H14": "1 C at 1.08 to 1.10 Å", "H10": "1 N at 1.02 Å, facing 1 O at 1.88 Å (N–H···O 126°)", "O1": "2 C at 1.35 and 1.37 Å (121° apart)", "O2 and O3": "1 N at 1.25 to 1.26 Å", "N1": "2 O at 1.25 and 1.26 Å and 1 C at 1.38 Å", "N2": "1 H at 1.02 Å and 2 C at 1.32 and 1.45 Å (C–N–C 123°)", "N3": "1 C at 1.16 Å", "F": "1 C at 1.36 Å"}, "lowest_mixture_of_other_formulas": [{"formula": "C", "share_of_atoms": 0.463}, {"formula": "(NH4)2CO3·H2O", "space_group": "Pnma", "share_of_atoms": 0.212, "formation_energy_eV_per_atom": -0.855, "structure_is_from": "OQMD"}, {"formula": "NH3·H2O", "space_group": "Pbca", "share_of_atoms": 0.175, "formation_energy_eV_per_atom": -0.675}, {"formula": "NH4F", "space_group": "P-43m", "share_of_atoms": 0.15, "formation_energy_eV_per_atom": -0.962, "structure_is_from": "our own calculations"}], "energy_above_that_mixture_meV_per_atom": 359}, "measured": ["Measured at an unlisted temperature: a = 7.674 Å, b = 8.681 Å, c = 13.152 Å, α = 81.50°, β = 75.72° and γ = 79.85° (Vishnupriya et al., Acta Crystallographica C, 2013; COD 2018988). The relaxed volume is 6.8% smaller. In the measured cell, the relaxed fractional coordinates put every atom but H within 0.21 Å of its measured place, and every H within 0.37 Å. A measured place of H is often rough, above all where it was found with X-rays, which hardly see H and put it too near the atom that it is bonded to."], "notes_on_the_results": {"notes": ["DFT reaches this structure both by itself and after a learned potential has taken the relaxation's first steps. No distortion of lower symmetry was looked for, except any that an order of spins or orbitals brings, so the crystal may be unstable against one.", "Its volume ends 7% smaller than in the measured structure from which it began. The calculation leaves out thermal and zero-point expansion.", "The strongest bonds, judged by their lengths, form separate C₁₉H₁₄O₃N₃F groups, and the shortest contact between those is H–O at 2.06 Å. Between atoms other than H it is O–O at 2.85 Å.", "The NH₄F in the mixture lies 11 meV per atom below a measured form, which is in space group P6_3mc (COD 2107259).", "No moments survive from a start with parallel spins.", "The band gap is indirect, from the zone-boundary point k = (0.5, 0.5, 0) to the zone-boundary point k = (0, 0.5, 0.5). The least direct gap lies at a point near k = (0.29, 0.54, 0.61). Here k is in the reciprocal axes of the conventional cell."]}, "run_times": {"relaxation_and_ground_state": ["The learned potential PET-MAD, first guess at the structure, which DFT may not use (80 atoms): 92 s on 4 vCPUs (AMD EPYC).", "r²SCAN+rVV10 single point, 2 runs (80 atoms, spin-polarised): 14 s (12 k-points) and 26 s (18 k-points) on 16 vCPUs (Intel Xeon).", "r²SCAN+rVV10 relaxation, 4 runs (80 atoms): from 15 s (18 k-points, 2 steps) to 75 s (12 k-points, 14 steps) on 16 vCPUs, summing to 3.0 min.", "r²SCAN+rVV10 single point with band energies, 2 runs (80 atoms, 18 k-points): 48 s (bands at 60 k-points) and 50 s (bands at 87 k-points) on 16 vCPUs (Intel Xeon).", "Together these used 90 vCPU-minutes."]}}